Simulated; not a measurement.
{"formula": "C10H8Dy2N4O14S", "space_group": "C2/c", "property": "point defect", "of": {"defect": "Cl on O's site", "site": ["O", "8f", 0.2385, 0.4012, 0.6809]}, "method": {"name": "r²SCAN+rVV10 supercell at one k-point, searched from several starting structures in PBEsol, relaxed in VASP, given its energies by single points in our DFT code, corrected for its size, and set against HSE06's band edges", "program": "VASP 6.6.1 for the supercells' structures, with our DFT code for their energies, our DFT code for the band edges and the permittivity, and pydefect 0.10.1 for the correction", "known_error": "Twenty donors' levels were 0.15 eV from measured ones on average, but the seven deeper than 0.1 eV were 0.4 off and the worst 1.4; formation energies were 0.5 eV off for Schottky and Frenkel pairs, nearly all in halides, and a like calculation of neutral oxygen vacancies was 0.8 eV off. All those tests but the oxygen vacancies' had VASP's energies for the supercells, and not our DFT code's. The cells weren't relaxed again in our DFT code, which would usually change the energies only slightly."}, "notes": ["The remaining notes are on the crystal's structure and ground state.", "Dy is calculated as trivalent, with its 4f electrons held in the core, so their moment and levels are left out. Its PAW file is pslibrary's, regenerated with an added f projector that was set by agreement with VASP.", "The gap in r²SCAN+rVV10 is usually too narrow, but the 4f levels that are left out, above all Pr's and Tb's, can really lie inside a wide gap, and make the real one narrower still."], "caution": "Some of these results are doubtful; see the notes after them.", "values": {"host_band_gap_eV": 4.52, "stable_charges": [1, 0], "further_charges_may_be_stable": true, "transition_levels": [{"charges": "+1/0", "above_valence_band_eV": null, "below_conduction_band_eV": null}], "formation_energy_with_fermi_level_at_valence_band_top_eV": {"+1": -0.69, "0": null}, "formation_energy_with_fermi_level_in_mid_gap_eV": 1.57, "growth_for_these_energies": {"chemical_potentials_from_elements_at_0_K_eV": {"Cl": -1.81, "O": -2.24}, "in_equilibrium_with": ["the phases into which the crystal would decompose, in its place", "elemental C", "elemental S", "solid C₃H₃O₃N₃ from the Materials Project", "solid (NH₄)₂SO₄ from the Materials Project", "solid NH₄Cl from the Materials Project"]}}, "structure": {"cell": {"a": 20.935, "b": 6.584, "c": 12.869, "beta": 108.91}, "sites": [["Dy", "8f", 0.1474, 0.0662, 0.2858], ["C", "8f", 0.0823, 0.4764, 0.0876], ["C", "8f", 0.1261, 0.3894, 0.9596], ["C", "8f", 0.1322, 0.2323, 0.0337], ["C", "8f", 0.1543, 0.4241, 0.8696], ["C", "8f", 0.1646, 0.0318, 0.0446], ["O", "8f", 0.0413, 0.1101, 0.6999], ["O", "8f", 0.0493, 0.1426, 0.333], ["O", "8f", 0.1599, 0.3958, 0.3424], ["O", "8f", 0.173, 0.2744, 0.8255], ["O", "8f", 0.169, 0.0627, 0.633], ["O", "8f", 0.186, 0.041, 0.4728], ["O", "8f", 0.2385, 0.4012, 0.6809], ["N", "8f", 0.0939, 0.4591, 0.4961], ["N", "8f", 0.1054, 0.2897, 0.1134], ["H", "8f", 0.058, 0.4297, 0.6327], ["H", "8f", 0.0795, 0.3244, 0.4563], ["H", "8f", 0.2203, 0.4089, 0.7416], ["H", "8f", 0.2154, 0.2785, 0.6426], ["S", "4e", 0, 0.013, 0.25]], "relaxed_in": "r²SCAN+rVV10", "starting_structure": "a measured one from the Crystallography Open Database"}, "ground_state": {"method": "r²SCAN+rVV10", "program": "our DFT code", "energy_above_hull_meV_per_atom": 103, "magnetic_order_without_4f_moments": "none"}, "notes_on_the_results": {"notes": ["Charges from +3 to −1 were calculated, in a supercell of 156 atoms whose images lie 11.0 Å apart. There, at one mean-value k-point, away from Γ, VASP relaxed 17 defect structures with PBEsol, and then, with r²SCAN+rVV10, the best at each charge that the defect held. A relaxation stops, often at its first step in the second functional, once it is predicted to gain under 4 meV more in the first or 8 meV in the second, and that gain is counted. One that runs out of steps may have up to 50 meV left. The size correction (after Kumagai and Oba) uses a static permittivity of 4.7 to 6.1 by axis. Of the two sites on which it settled, it is on the one that is lowest at a charge of +1, by 1.38 eV in PBEsol. Its other charges were started only there, and on another site its levels may differ. Of the seven sites that O has, only three were calculated.", "Aligned by the mean electrostatic potential, HSE06's valence-band top lies 0.44 eV below r²SCAN+rVV10's, and its conduction-band bottom 0.43 eV above r²SCAN+rVV10's, whose gap is 3.65 eV with the supercell's settings. The 4f electrons of Dy are held in the core, so any band edge, level or trapping that they would bring is left out. Unless it is said below, a deep level stays put while those edges move, so its depth changes by that edge's shift.", "The formation energies and levels are from single points in our DFT code with r²SCAN+rVV10, at the same k-point, on the structures that VASP relaxed: the perfect cell's and the defect's at charges of +1 and 0. The elements' energies are our DFT code's too, as the chemical potentials are. The structures, the spins, the orbitals that decide which states count, the trapped electron's binding and the band masses are VASP's. So are r²SCAN's own gap and band edges above. Our DFT code holds the 4f electrons of Dy in the core too, with an f projector that was set by agreement with VASP.", "The level (+1/0) isn't settled: at a charge of 0, the search for a trapped electron found only one that has at most a quarter of its orbital on any one atom, and whose depth this method can't give. Such a carrier can still be a small polaron that one atom shares with its neighbours. By r²SCAN or r²SCAN+rVV10, with the self-interaction taken out, most that we examined had over two thirds of their orbital on seven atoms. It isn't known whether the defect can turn negative.", "At a charge of +1, it has 2 H at 1.79 to 1.86 Å, where O had 2 H at 0.98 Å, and lies 0.4 Å off the site, and 2 H atoms have moved 0.7 to 0.8 Å away from the defect's site.", "By these energies the crystal can't form from H₂, N₂ and O₂ at 1000 K and 1 bar (−0.71 eV for H, −1.03 eV for N and −1.10 eV for O), so, of the growths that its competing phases allow, the one that needs the least of those gases is taken, whether or not it is the best. The competing phases have Dy only as trivalent, so a real phase with another valence could raise the defect's least cost. These energies put the crystal 102 meV per atom above its competing phases of other formulas, so it is taken as level with them, which narrows the chemical potentials' range or fixes them.", "It didn't settle on every site, so a lower one may have been missed. At a charge of −1 the extra electrons spread widely from each of the search's usual starting structures that settled in PBEsol, whose conduction band lies too low. So four distorted starting structures were relaxed again at a k-point where that band lies 0.06 eV higher. None gave a settled structure with those electrons localised in the gap. A DX centre isn't ruled out.", "These further numbers aren't settled. A state at a charge of 0 isn't counted, since a carrier might trap itself more deeply. If it is counted, then by r²SCAN+rVV10's own states, at +1 and 0, (+1/0) lies 0.76 eV below the conduction-band bottom. A carrier in a wide orbital is counted from its band edge there, and moves with it from r²SCAN to HSE06. The energy of an electron in a wide orbital depends on the cell. At its one k-point, the perfect crystal's lowest empty level lies 0.00 eV above the conduction-band bottom. At a charge of 0 the search for a trapped electron found one that is bound by 1.87 eV, but only 18% of it lies on its leading atom. The distortion that traps the electron costs 0.86 eV, so that its light would peak at 1.79 eV.", "These numbers aren't settled, and are only for information. With the Fermi level at the valence-band top, the formation energy came out at 3.58 eV or less at a charge of 0. A bound isn't a run's energy, but that of the next charge with a weakly bound carrier added.", "With the Fermi level less than 0.69 eV above the valence-band top its energy is below zero, so it would form until it had pushed the Fermi level back. No growth is in equilibrium with so unstable a crystal. Its own atoms' chemical potentials are on average 0.10 eV higher than those that are used, and one element's may be many times that, which would shift the formation energies, but not the levels. The supercell's shape and volume were held, and the strain around this Cl reaches its images, so the formation energies may be too high or too low.", "Only the nearest neighbours are listed, so longer bonds may be left out. HSE06 often makes so wide a gap too narrow, by a few tenths of an eV or, in the widest, by over 2 eV, so levels may lie further from one edge or both than is given, and one just inside the true gap may be missed. The edges' error also passes into the formation energies of charged states, and of those with a shallow or localised carrier."]}, "run_times": {"this_property": ["Our DFT code, r²SCAN single point, 2 runs (78 atoms): 14 s (16 k-points) and 15 s (60 k-points) on 16 vCPUs.", "Our DFT code, r²SCAN single point with band energies, 3 runs (78 atoms): from 14 s (16 k-points, bands at 5 k-points) to 19 s (30 k-points, bands at 4 k-points) on 16 vCPUs, summing to 52 s.", "Our DFT code, HSE06 single point with band energies (78 atoms, 9 k-points, bands at 1 k-point): 4.7 min on 32 vCPUs (Intel Xeon).", "Our DFT code, r²SCAN DFPT Γ-point phonons, permittivity and Born charges with their ground state (78 atoms, 16 k-points): 2.7 h on 16 vCPUs (AMD EPYC).", "pydefect, finite-size charge corrections, 27 runs: 2 to 12 s each on 4 vCPUs, summing to 82 s.", "Our DFT code, r²SCAN+rVV10 single point, 3 runs (156 atoms, 1 k-point): from 19 s (charged cell) to 61 s (spin-polarised) on 16 vCPUs (Intel Xeon), summing to 2.0 min.", "Our DFT code, r²SCAN+rVV10 single point with band energies (78 atoms, 30 k-points, bands at 4 k-points): 46 s on 16 vCPUs (Intel Xeon).", "Its runs, timed or not, include those on the perfect crystal, and any on an element, but not those behind its hull of competing phases."]}}